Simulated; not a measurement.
{"formula": "H5As3O10", "space_group": "P-1", "property": "phonon spectrum", "method": {"name": "harmonic phonons by finite displacements in r²SCAN+rVV10", "program": "Our DFT code for the forces and phonopy 4.13 for the interpolation, with our own scripts for the force constants and sums", "known_error": "In our tests of r²SCAN, 11 of 136 crystals with a measured structure had an imaginary mode, and in 7 crystals whose lowest mode was at 20i to 73i cm⁻¹, VASP's lay within 9 cm⁻¹ of it."}, "notes": ["The force constants are from frozen waves at 8 distinct wavevectors, on a superlattice that is at least 9 Å across.", "The LO–TO splitting is from Born charges and ε∞ found by perturbation theory in our DFT code with r²SCAN.", "The optical frequencies at Γ are without the shift of the longitudinal modes.", "The zone's boundary is listed only where a wave doubles the cell.", "The dispersion's lines are in the reciprocal axes of the conventional cell, and run from Γ up to the wave that doubles the primitive cell. A point with * is interpolated, which is least sure for the lowest branches, and can make a real mode imaginary. At ζ = 0 the longitudinal modes have their shift for that direction. On a superlattice under 10 Å across, a low mode with * can be off by half or more, as one was in our test of HfVGe.", "A negative frequency is an imaginary one.", "Wavevectors q are in the reciprocal axes of the conventional cell.", "The remaining notes are on the crystal's structure and ground state.", "The gap in r²SCAN+rVV10 is typically 20 to 30% too narrow, by our tests."], "caution": "Some of these results are doubtful; see the notes after them.", "values": {"has_imaginary_modes": true, "most_imaginary_frequency_cm-1": -484, "most_imaginary_at": "Γ", "highest_frequency_cm-1": 3528, "optical_frequencies_at_gamma_cm-1": [-484, 112, 119, 133, 158, 193, 194, 210, 215, 226, 248, 269, 278, 296, 303, 313, 317, 339, 358, 375, 400, 464, 493, 497, 519, 574, 586, 606, 645, 667, 714, 719, 747, 767, 774, 800, 828, 844, 872, 901, 943, 1050, 1120, 1141, 1239, 1266, 1500, 3086, 3112, 3481, 3485], "highest_longitudinal_frequency_at_gamma_cm-1": 3528, "frequencies_at_zone_boundary_cm-1": {"q = (1/2, 0, 0)": [-480, 85, 91, 91, 108, 117, 150, 176, 200, 202, 202, 227, 233, 243, 244, 254, 254, 292, 311, 312, 324, 383, 390, 412, 429, 504, 518, 539, 551, 583, 610, 647, 673, 711, 728, 735, 765, 780, 818, 831, 854, 894, 912, 938, 1050, 1129, 1161, 1250, 1258, 1502, 3089, 3120, 3486, 3489], "q = (1/2, 0, 1/2)": [-471, 62, 83, 111, 111, 129, 131, 180, 194, 202, 205, 222, 224, 247, 258, 268, 269, 288, 292, 307, 338, 382, 387, 420, 463, 473, 508, 534, 550, 605, 620, 647, 667, 705, 730, 732, 771, 775, 819, 823, 852, 894, 915, 935, 1049, 1129, 1150, 1251, 1260, 1502, 3090, 3123, 3485, 3491], "q = (0, 0, 1/2)": [-340, 39, 57, 76, 86, 103, 130, 139, 176, 194, 195, 233, 238, 249, 275, 287, 301, 311, 311, 333, 334, 365, 404, 409, 467, 498, 508, 553, 555, 610, 615, 654, 666, 715, 742, 748, 775, 793, 813, 837, 858, 865, 903, 947, 1052, 1122, 1140, 1239, 1271, 1504, 3087, 3156, 3481, 3492], "q = (1/2, 1/2, 1/2)": [-269, 81, 97, 114, 116, 143, 158, 172, 184, 207, 210, 217, 224, 247, 252, 267, 270, 286, 322, 325, 350, 376, 391, 415, 451, 482, 526, 540, 544, 589, 608, 651, 666, 717, 717, 748, 775, 778, 811, 816, 837, 902, 910, 975, 1060, 1134, 1142, 1232, 1294, 1501, 3083, 3132, 3481, 3490], "q = (1/2, 1/2, 0)": [-247, 83, 97, 112, 113, 128, 167, 176, 184, 190, 206, 219, 234, 249, 256, 264, 266, 287, 301, 343, 362, 365, 394, 414, 432, 486, 509, 532, 549, 584, 612, 650, 665, 717, 720, 748, 773, 778, 815, 821, 842, 904, 905, 972, 1063, 1140, 1145, 1232, 1294, 1500, 3083, 3136, 3483, 3486], "q = (0, 1/2, 0)": [-227, 41, 74, 91, 104, 126, 142, 152, 164, 181, 200, 202, 237, 244, 266, 285, 299, 313, 327, 332, 362, 369, 373, 396, 472, 493, 519, 568, 580, 589, 619, 647, 653, 723, 731, 746, 783, 787, 799, 817, 849, 880, 909, 1050, 1063, 1133, 1136, 1239, 1325, 1499, 3083, 3136, 3486, 3510], "q = (0, 1/2, 1/2)": [35, 60, 96, 97, 109, 134, 160, 168, 199, 200, 202, 207, 223, 239, 276, 284, 303, 320, 334, 342, 356, 365, 381, 383, 474, 488, 510, 528, 571, 601, 620, 659, 673, 721, 745, 746, 784, 792, 801, 820, 843, 858, 918, 1043, 1056, 1134, 1138, 1239, 1331, 1504, 3082, 3126, 3481, 3518]}, "dispersion_cm-1": {"(ζ, 0, 0)": {"ζ = 0": [-480, 0, 0, 0, 112, 119, 133, 158, 195, 195, 214, 215, 229, 248, 270, 278, 303, 308, 317, 339, 358, 369, 375, 400, 465, 497, 503, 519, 580, 587, 606, 645, 667, 719, 722, 747, 771, 774, 800, 839, 872, 901, 902, 946, 1055, 1120, 1161, 1244, 1266, 1500, 3086, 3122, 3481, 3491], "ζ = 1/24*": [-480, -6, 5, 13, 113, 120, 133, 158, 193, 196, 212, 216, 229, 248, 269, 278, 301, 307, 317, 338, 358, 369, 375, 400, 464, 497, 504, 519, 580, 586, 607, 645, 667, 718, 723, 747, 771, 774, 800, 838, 872, 900, 903, 946, 1055, 1120, 1161, 1244, 1266, 1500, 3086, 3122, 3481, 3491], "ζ = 1/4*": [-480, 28, 40, 73, 120, 131, 150, 152, 181, 199, 202, 228, 238, 245, 261, 267, 279, 292, 315, 325, 351, 374, 385, 399, 448, 497, 514, 524, 570, 582, 609, 647, 670, 712, 729, 739, 767, 778, 810, 834, 862, 895, 910, 943, 1052, 1124, 1161, 1246, 1263, 1501, 3088, 3120, 3482, 3492], "ζ = 1/2": [-480, 85, 91, 91, 108, 117, 150, 176, 200, 202, 202, 227, 233, 243, 244, 254, 254, 292, 311, 312, 324, 383, 390, 412, 429, 504, 518, 539, 551, 583, 610, 647, 673, 711, 728, 735, 765, 780, 818, 831, 854, 894, 912, 938, 1050, 1129, 1161, 1250, 1258, 1502, 3089, 3120, 3486, 3489]}, "(0, ζ, 0)": {"ζ = 0": [-276, 0, 0, 0, 112, 119, 138, 158, 193, 195, 214, 215, 228, 248, 277, 278, 296, 303, 316, 333, 339, 361, 385, 400, 471, 497, 519, 544, 578, 606, 639, 645, 667, 719, 722, 749, 774, 786, 800, 830, 870, 872, 901, 1050, 1082, 1120, 1149, 1257, 1266, 1500, 3086, 3138, 3481, 3511], "ζ = 1/4*": [-252, 24, 49, 61, 110, 122, 138, 153, 181, 190, 205, 220, 235, 241, 258, 284, 298, 313, 316, 336, 348, 365, 380, 399, 471, 494, 516, 559, 573, 612, 620, 646, 661, 722, 729, 746, 779, 787, 798, 826, 852, 883, 904, 1050, 1072, 1126, 1143, 1244, 1300, 1499, 3085, 3137, 3484, 3511], "ζ = 1/2": [-227, 41, 74, 91, 104, 126, 142, 152, 164, 181, 200, 202, 237, 244, 266, 285, 299, 313, 327, 332, 362, 369, 373, 396, 472, 493, 519, 568, 580, 589, 619, 647, 653, 723, 731, 746, 783, 787, 799, 817, 849, 880, 909, 1050, 1063, 1133, 1136, 1239, 1325, 1499, 3083, 3136, 3486, 3510]}, "(0, 0, ζ)": {"ζ = 0": [-341, 0, 0, 0, 112, 119, 133, 158, 195, 198, 213, 215, 229, 248, 276, 278, 298, 303, 317, 334, 339, 359, 400, 411, 475, 497, 519, 535, 581, 606, 612, 645, 667, 719, 734, 754, 774, 800, 809, 838, 851, 872, 901, 947, 1053, 1120, 1141, 1242, 1266, 1505, 3086, 3156, 3481, 3491], "ζ = 1/4*": [-341, 24, 33, 50, 99, 112, 137, 154, 177, 190, 206, 229, 237, 247, 272, 293, 294, 299, 323, 330, 337, 361, 402, 410, 470, 498, 513, 541, 570, 610, 612, 650, 666, 717, 737, 752, 775, 796, 811, 838, 854, 870, 902, 947, 1052, 1121, 1141, 1241, 1268, 1504, 3086, 3156, 3481, 3492], "ζ = 1/2": [-340, 39, 57, 76, 86, 103, 130, 139, 176, 194, 195, 233, 238, 249, 275, 287, 301, 311, 311, 333, 334, 365, 404, 409, 467, 498, 508, 553, 555, 610, 615, 654, 666, 715, 742, 748, 775, 793, 813, 837, 858, 865, 903, 947, 1052, 1122, 1140, 1239, 1271, 1504, 3087, 3156, 3481, 3492]}}, "density_of_states": {"bin_width_cm-1": 200, "percent_of_modes": [17, 24, 12, 16, 10, 6, 4, 2, 0, 0, 0, 0, 0, 0, 0, 4, 0, 4], "percent_imaginary": 1.9}, "mean_frequency_cm-1": null, "zero_point_energy_meV_per_atom": null, "vibrational_entropy_J_per_K_mol_atoms": null, "isochoric_heat_capacity_J_per_K_mol_atoms": null}, "structure": {"cell": {"a": 4.666, "b": 5.645, "c": 7.128, "alpha": 100.49, "beta": 98.02, "gamma": 100.67}, "sites": [["H", "1a", 0, 0, 0], ["H", "2i", 0.2205, 0.6654, 0.8937], ["H", "2i", 0.439, 0.301, 0.3294], ["As", "1f", 0.5, 0, 0.5], ["As", "2i", 0.1079, 0.2591, 0.7727], ["O", "2i", 0.0004, 0.794, 0.021], ["O", "2i", 0.1817, 0.7349, 0.3979], ["O", "2i", 0.3228, 0.5515, 0.8169], ["O", "2i", 0.3097, 0.1987, 0.3945], ["O", "2i", 0.334, 0.0633, 0.7229]], "relaxed_in": "r²SCAN+rVV10", "starting_structure": "a measured one from the Crystallography Open Database"}, "ground_state": {"method": "r²SCAN+rVV10", "program": "our DFT code", "energy_above_hull_meV_per_atom": 0, "magnetic_order": "none"}, "notes_on_the_results": {"notes": ["There are imaginary modes at 7 of the 8 wavevectors that were calculated. The lowest calculated mode is 484i cm⁻¹ at Γ. It has 56% of its kinetic energy on H, 27% on O and 16% on As. H moves furthest. So the crystal would distort at 0 K, unless zero-point motion prevents it. Heat can make such a structure stable, which harmonic phonons can't show.", "The sums over the modes don't count as values, since they need every mode to be real. With every imaginary mode, which is 1.9% of all, taken as a real one of the same size, the sums over the zone give a mean frequency of 746 cm⁻¹, a zero-point energy of 138.7 meV per atom, and at 298 K an entropy of 13.6 and a heat capacity of 14.0 J/(K·mol of atoms). The lowest gap in the spectrum runs from 677 to 705 cm⁻¹."]}, "run_times": {"this_property": ["Our DFT code, r²SCAN+rVV10 single point, 259 runs: from 5 s (18 atoms, 96 k-points) to 35 s (36 atoms, 48 k-points) on 16 vCPUs, summing to 69 min.", "Our DFT code, r²SCAN DFPT permittivity and Born charges with their ground state (18 atoms, 60 k-points, further k-points of its own for the field's response): 14 s on 16 vCPUs (Intel Xeon).", "phonopy, phonon spectrum and thermal properties from given force constants (18 atoms): 10 s on 4 vCPUs (AMD EPYC).", "phonopy, phonon density of states from given force constants (18 atoms): 4 s on 4 vCPUs (AMD EPYC).", "phonopy, phonon dispersion from given force constants (18 atoms): 2 s on 4 vCPUs (AMD EPYC).", "Together these used 18 vCPU-hours."]}}